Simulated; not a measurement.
{"formula": "La6MoO12", "space_group": "R-3", "property": "vacancy", "of": {"defect": "La vacancy", "charge": 0}, "method": {"name": "r²SCAN supercell, relaxed in a fixed cell", "program": "dft", "known_error": "In 25 pure metals the vacancy's energy was 0.3 eV from the measured one on average and up to 1.1 eV off, and five vacancies other than O's in compounds with a gap were 0.2 to 1.1 eV too low; no alloy or metallic compound was checked, and of magnetic compounds only two oxides, whose O vacancies were 0.3 and 0.9 eV too high."}, "notes": ["It is in a supercell of 76 atoms that repeats every 10.3 Å.", "In the compound the chemical potential of La is at most its element's, and wherever it is lower, the vacancy costs less by as much.", "Only the neutral defect was calculated, though in a crystal with a gap a charged one may cost less.", "The remaining notes are on the crystal's structure and ground state.", "The gap in r²SCAN is typically 20 to 30% too narrow, by our tests."], "caution": "Some of these results are doubtful; see the notes after them.", "structure": {"cell": {"a": 10.294, "c": 9.939}, "sites": [["La", "18f", 0.0482, 0.2566, 0.6486], ["Mo", "3a", 0, 0, 0], ["O", "18f", 0.0375, 0.2277, 0.4046], ["O", "18f", 0.0403, 0.1754, 0.8939]], "relaxed_in": "r²SCAN", "starting_structure": "a calculated one from the Alexandria database"}, "values": {"formation_energy_with_its_atom_put_in_its_element_eV": 12.06, "the_same_with_no_atom_moved_eV": 14.95, "element_as": "double hcp La (space group P6_3/mmc)", "change_of_net_moment_muB": 1.0}, "ground_state": {"method": "r²SCAN", "program": "dft", "energy_above_hull_meV_per_atom": 8, "magnetic_order": "none"}, "notes_on_the_results": {"notes": ["Those differ slightly, which adds to the error of any difference between the runs, and can by itself fail a check.", "Relaxing moves the nearest atoms: 7 O by between 0.64 Å inwards and 0.37 Å outwards. That counts only the distance from the site, and the whole move is up to 1.05 Å. The distances that shorten by 0.4 Å or more, to under 3.6 Å, are 1 O–O from 2.89 to 1.32 Å, 2 O–O from 3.98 to 3.31 Å, 1 O–O from 3.77 to 3.35 Å, 1 O–O from 3.91 to 3.50 Å and 1 O–O from 4.03 to 3.59 Å.", "The crystal's gap in r²SCAN is 2.78 eV, and the vacancy leaves 1.0 empty states in it, about 1.1 eV above the valence band. Further empty levels lie down to about 0.1 eV under the conduction band, and its filled levels lie up to about 0.2 eV above the valence band.", "Many real oxides, nitrides and halides trap a hole on one or two anions beside a cation's vacancy, and a functional without exact exchange tends to spread it. So such a vacancy's empty levels may lie much deeper in the gap, and nothing here shows that it is a shallow acceptor.", "A learned potential (PET-OMat) gave DFT its first guess. It also pushed the atoms around this vacancy to look for other minima, and the lowest that it reached in that way led DFT to a higher form. Eight further starting structures for DFT had a new bond between two of the vacancy's anions, or one anion moved into the empty site. One of the first kind gave the lowest form. Also relaxed: the same site from a pushed guess, 0.05 eV higher (its largest move is O's 0.85 Å and its shortest new contact is O–O at 1.33 Å); the same site from a starting structure with bonded anions, 0.33 eV higher (its largest move is O's 1.27 Å and its shortest new contact is O–O at 1.33 Å); the same site from a starting structure with an anion in the empty site, 0.35 eV higher (its largest move is O's 1.80 Å, its shortest new contact is O–O at 1.33 Å and its highest filled level lies about 0.6 eV above the valence band); the same site from a starting structure with an anion in the empty site, 0.72 eV higher; the same site from a starting structure with an anion in the empty site, 0.90 eV higher; the same site from the undistorted crystal, 1.42 eV higher; the same site from a starting structure with bonded anions, 1.52 eV higher."]}, "run_times": {"this_property": ["The learned potential PET-OMat, relaxations of a supercell with a vacancy (75 atoms, 1 defect position): 58 s on 16 vCPUs (AMD EPYC).", "r²SCAN relaxation in a fixed cell, 21 runs (2×2×2 k-mesh): from 44 s (76 atoms, 6 steps) to 3.9 min (75 atoms, spin-polarised, 16 steps) on 16 vCPUs (AMD EPYC), summing to 37 min.", "r²SCAN single point, 24 runs (75 atoms, spin-polarised): from 46 s to 2.1 min (both of those: 2×2×2 k-mesh) on 16 vCPUs (AMD EPYC), summing to 26 min.", "r²SCAN single point, 2 runs (19 atoms): 14 s (32 k-points) and 17 s (4×4×4 k-mesh) on 4 vCPUs (AMD EPYC).", "r²SCAN single point (75 atoms, 2×2×2 k-mesh, spin-polarised): 3.4 min on 16 vCPUs (AMD EPYC).", "Together these used 18 vCPU-hours.", "Its runs, timed or not, include those on the perfect crystal, but not any shared ones behind its element's energy."]}}